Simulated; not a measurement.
{"series": "recombinative desorption, as the site's atoms change (reaction: H* + H* → H₂(g); crystal: Si₀.₇₅Ge₀.₂₅; face: (001)-2×1; cover of the other sites: none; site: the two atoms of one dimer; strain: that of growth on Si)", "what_changes": "the site's atoms", "about": "These values are gathered from the members' own records, and the series may have further members that aren't given here. A pair of members is compared in the methods that have both. The methods disagree on it if two put it in opposite orders, each by more than any stated margin, and it's otherwise too close to tell if one is within that margin. Signs are counted likewise. A percentage is null where the mean size is within the margin. Agreement between methods doesn't show that they're right.", "quantities": [{"quantity": "the barrier from the lowest earlier minimum on the surface to the saddle, in eV", "methods_and_checks": ["Plane-wave PAW DFT on slabs in the DFT code, with no zero-point terms. A learned potential proposed the structures, r²SCAN+rVV10 converged them, and any other method is a single point on those. This sort of step missed our check against measurements. Against 6 measured barriers to the desorption of H₂ from Si, Ge and diamond, and of HCl and HBr from Ge, with zero-point terms added and the lowest of our mechanisms for each, r²SCAN+rVV10 was off by 0.33 eV on average (15% of their mean size), and too high in 4. On the same structures the error was 0.34 eV (15%) in HSE06-D3(BJ), 0.43 eV (19%) in rev-vdW-DF2, 0.49 eV (21%) in RPBE. Of 8 differences over 0.3 eV between those cases, r²SCAN+rVV10 had the right sign in 8, and was off by 0.63 eV (39%) on average. Most of the references rest on desorption peaks with an assumed prefactor, and are uncertain by about 15%. The largest misses, on diamond, are each for one mechanism. RPBE has no dispersion term, so can put a state that dispersion binds, as it does a large adsorbed molecule, far too high. The methods' agreement is therefore also counted without it."], "members": [{"member": "at the two atoms of one dimer (Ge–H and Ge–H)", "note": "Its own record lists a doubt.", "r²SCAN+rVV10": 2.0, "HSE06-D3(BJ)": 2.01, "rev-vdW-DF2": 1.76, "RPBE": 1.78}, {"member": "at the two atoms of one dimer (Si–H and Ge–H)", "note": "Its own record lists a doubt.", "r²SCAN+rVV10": 2.02, "HSE06-D3(BJ)": 2.01, "rev-vdW-DF2": 1.8, "RPBE": 1.81}, {"member": "at the two atoms of one dimer (Si–H and Si–H)", "r²SCAN+rVV10": 2.46, "HSE06-D3(BJ)": 2.41, "rev-vdW-DF2": 2.29, "RPBE": 2.29}], "agreement": {"margin": 0.03, "all methods but RPBE": {"on_each_member's_sign": {"agree": 3, "disagree": 0}, "on_each_pair's_order": {"agree": 2, "disagree": 0, "too_close_to_tell": 1}}, "all methods": {"on_each_member's_sign": {"agree": 3, "disagree": 0}, "on_each_pair's_order": {"agree": 2, "disagree": 0, "too_close_to_tell": 1}}, "HSE06-D3(BJ) against r²SCAN+rVV10": {"on_each_member's_sign": {"agree": 3, "disagree": 0}, "on_each_pair's_order": {"agree": 2, "disagree": 0, "too_close_to_tell": 1}, "mean_difference": -0.0167, "mean_absolute_difference_as_percent_of_the_mean_size": 1.1, "mean_absolute_difference_in_changes_between_members_as_percent_of_their_mean_size": 13.0}, "rev-vdW-DF2 against r²SCAN+rVV10": {"on_each_member's_sign": {"agree": 3, "disagree": 0}, "on_each_pair's_order": {"agree": 2, "disagree": 0, "too_close_to_tell": 1}, "mean_difference": -0.21, "mean_absolute_difference_as_percent_of_the_mean_size": 9.7, "mean_absolute_difference_in_changes_between_members_as_percent_of_their_mean_size": 15.2}, "RPBE against r²SCAN+rVV10": {"on_each_member's_sign": {"agree": 3, "disagree": 0}, "on_each_pair's_order": {"agree": 2, "disagree": 0, "too_close_to_tell": 1}, "mean_difference": -0.2, "mean_absolute_difference_as_percent_of_the_mean_size": 9.3, "mean_absolute_difference_in_changes_between_members_as_percent_of_their_mean_size": 10.9}}}, {"quantity": "the largest rise on the whole way from the reactants to the products, any desorption included, in eV", "methods_and_checks": ["Plane-wave PAW DFT on slabs in the DFT code, with no zero-point terms. A learned potential proposed the structures, r²SCAN+rVV10 converged them, and any other method is a single point on those. This sort of step missed our check against measurements. Against 6 measured barriers to the desorption of H₂ from Si, Ge and diamond, and of HCl and HBr from Ge, with zero-point terms added and the lowest of our mechanisms for each, r²SCAN+rVV10 was off by 0.33 eV on average (15% of their mean size), and too high in 4. On the same structures the error was 0.34 eV (15%) in HSE06-D3(BJ), 0.43 eV (19%) in rev-vdW-DF2, 0.49 eV (21%) in RPBE. Of 8 differences over 0.3 eV between those cases, r²SCAN+rVV10 had the right sign in 8, and was off by 0.63 eV (39%) on average. Most of the references rest on desorption peaks with an assumed prefactor, and are uncertain by about 15%. The largest misses, on diamond, are each for one mechanism. RPBE has no dispersion term, so can put a state that dispersion binds, as it does a large adsorbed molecule, far too high. The methods' agreement is therefore also counted without it."], "members": [{"member": "at the two atoms of one dimer (Ge–H and Ge–H)", "note": "Its own record lists a doubt.", "r²SCAN+rVV10": 2.0, "HSE06-D3(BJ)": 2.01, "rev-vdW-DF2": 1.76, "RPBE": 1.78}, {"member": "at the two atoms of one dimer (Si–H and Ge–H)", "note": "Its own record lists a doubt.", "r²SCAN+rVV10": 2.02, "HSE06-D3(BJ)": 2.01, "rev-vdW-DF2": 1.8, "RPBE": 1.81}, {"member": "at the two atoms of one dimer (Si–H and Si–H)", "r²SCAN+rVV10": 2.46, "HSE06-D3(BJ)": 2.41, "rev-vdW-DF2": 2.29, "RPBE": 2.29}], "agreement": {"margin": 0.03, "all methods but RPBE": {"on_each_member's_sign": {"agree": 3, "disagree": 0}, "on_each_pair's_order": {"agree": 2, "disagree": 0, "too_close_to_tell": 1}}, "all methods": {"on_each_member's_sign": {"agree": 3, "disagree": 0}, "on_each_pair's_order": {"agree": 2, "disagree": 0, "too_close_to_tell": 1}}, "HSE06-D3(BJ) against r²SCAN+rVV10": {"on_each_member's_sign": {"agree": 3, "disagree": 0}, "on_each_pair's_order": {"agree": 2, "disagree": 0, "too_close_to_tell": 1}, "mean_difference": -0.0167, "mean_absolute_difference_as_percent_of_the_mean_size": 1.1, "mean_absolute_difference_in_changes_between_members_as_percent_of_their_mean_size": 13.0}, "rev-vdW-DF2 against r²SCAN+rVV10": {"on_each_member's_sign": {"agree": 3, "disagree": 0}, "on_each_pair's_order": {"agree": 2, "disagree": 0, "too_close_to_tell": 1}, "mean_difference": -0.21, "mean_absolute_difference_as_percent_of_the_mean_size": 9.7, "mean_absolute_difference_in_changes_between_members_as_percent_of_their_mean_size": 15.2}, "RPBE against r²SCAN+rVV10": {"on_each_member's_sign": {"agree": 3, "disagree": 0}, "on_each_pair's_order": {"agree": 2, "disagree": 0, "too_close_to_tell": 1}, "mean_difference": -0.2, "mean_absolute_difference_as_percent_of_the_mean_size": 9.3, "mean_absolute_difference_in_changes_between_members_as_percent_of_their_mean_size": 10.9}}}, {"quantity": "the reaction energy, in eV", "methods_and_checks": ["Plane-wave PAW DFT on slabs in the DFT code, with no zero-point terms. A learned potential proposed the structures, r²SCAN+rVV10 converged them, and any other method is a single point on those. This sort of step missed our check against measurements. Against 6 measured barriers to the desorption of H₂ from Si, Ge and diamond, and of HCl and HBr from Ge, with zero-point terms added and the lowest of our mechanisms for each, r²SCAN+rVV10 was off by 0.33 eV on average (15% of their mean size), and too high in 4. On the same structures the error was 0.34 eV (15%) in HSE06-D3(BJ), 0.43 eV (19%) in rev-vdW-DF2, 0.49 eV (21%) in RPBE. Of 8 differences over 0.3 eV between those cases, r²SCAN+rVV10 had the right sign in 8, and was off by 0.63 eV (39%) on average. Most of the references rest on desorption peaks with an assumed prefactor, and are uncertain by about 15%. The largest misses, on diamond, are each for one mechanism. RPBE has no dispersion term, so can put a state that dispersion binds, as it does a large adsorbed molecule, far too high. The methods' agreement is therefore also counted without it."], "members": [{"member": "at the two atoms of one dimer (Ge–H and Ge–H)", "note": "Its own record lists a doubt.", "r²SCAN+rVV10": 1.27, "HSE06-D3(BJ)": 1.25, "rev-vdW-DF2": 0.9, "RPBE": 0.75}, {"member": "at the two atoms of one dimer (Si–H and Ge–H)", "note": "Its own record lists a doubt.", "r²SCAN+rVV10": 1.59, "HSE06-D3(BJ)": 1.55, "rev-vdW-DF2": 1.25, "RPBE": 1.1}, {"member": "at the two atoms of one dimer (Si–H and Si–H)", "r²SCAN+rVV10": 2.02, "HSE06-D3(BJ)": 1.97, "rev-vdW-DF2": 1.74, "RPBE": 1.59}], "agreement": {"margin": 0.03, "all methods but RPBE": {"on_each_member's_sign": {"agree": 3, "disagree": 0}, "on_each_pair's_order": {"agree": 3, "disagree": 0}}, "all methods": {"on_each_member's_sign": {"agree": 3, "disagree": 0}, "on_each_pair's_order": {"agree": 3, "disagree": 0}}, "HSE06-D3(BJ) against r²SCAN+rVV10": {"on_each_member's_sign": {"agree": 3, "disagree": 0}, "on_each_pair's_order": {"agree": 3, "disagree": 0}, "mean_difference": -0.0367, "mean_absolute_difference_as_percent_of_the_mean_size": 2.3, "mean_absolute_difference_in_changes_between_members_as_percent_of_their_mean_size": 4.0}, "rev-vdW-DF2 against r²SCAN+rVV10": {"on_each_member's_sign": {"agree": 3, "disagree": 0}, "on_each_pair's_order": {"agree": 3, "disagree": 0}, "mean_difference": -0.33, "mean_absolute_difference_as_percent_of_the_mean_size": 20.3, "mean_absolute_difference_in_changes_between_members_as_percent_of_their_mean_size": 12.0}, "RPBE against r²SCAN+rVV10": {"on_each_member's_sign": {"agree": 3, "disagree": 0}, "on_each_pair's_order": {"agree": 3, "disagree": 0}, "mean_difference": -0.48, "mean_absolute_difference_as_percent_of_the_mean_size": 29.5, "mean_absolute_difference_in_changes_between_members_as_percent_of_their_mean_size": 12.0}}}]}